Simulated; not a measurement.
{"formula": "CsMoO2(NO3)3", "space_group": "C2", "property": "effective masses", "method": {"name": "r²SCAN without spin–orbit coupling or phonons, as the bare bands' conductivity masses, averaged over each edge's carriers at 300 K", "program": "The DFT code and BoltzTraP2 26.3.1"}, "notes": ["A carrier's mass is the harmonic mean over directions.", "The distance to the next band is the least at one k-point, among the states within 0.1 eV of the edge.", "A density-of-states mass gives the effective density of states at 300 K, and can lie under the conductivity mass where a band isn't parabolic.", "Values are capped at 50 mₑ. A heavier mass is only rough, and the interpolation's noise can make it far too light.", "Coordinates of k are in the reciprocal axes of the conventional cell.", "The remaining notes are on the crystal's structure and ground state.", "In a wide-gap oxide of Ti, V, Nb, Ta, Mo or W, the gap in r²SCAN is typically 0 to 15% below the measured edge of absorption, by our tests."], "caution": "Some of these results are doubtful; see the notes after them.", "values": {"electron_mass_mₑ": 21, "electron_masses_by_direction_mₑ": {"along b": 14, "at 11° from c": 19, "at 11° from the normal to the bc plane": "over 50"}, "electron_density_of_states_mass_mₑ": 12, "effective_density_of_conduction_states_at_300_K_per_cm3": 1e+21, "conduction_bottom_at": "zone-boundary point k = (1, 0, −0.5)", "distance_to_the_next_conduction_band_eV": 0.01, "hole_mass_mₑ": "over 50", "hole_masses_by_direction_mₑ": {"along b": 27, "at 3° from c": "over 50", "at 3° from the normal to the bc plane": "over 50"}, "hole_density_of_states_mass_mₑ": 21, "effective_density_of_valence_states_at_300_K_per_cm3": 2.4e+21, "valence_top_at": "zone-boundary point k = (1, 0, −0.5)", "distance_to_the_next_valence_band_eV": 0.0}, "structure": {"cell": {"a": 13.052, "b": 8.397, "c": 10.012, "beta": 114.56}, "sites": [["Cs", "2a", 0, 0, 0], ["Cs", "2b", 0, 0.3918, 0.5], ["Mo", "4c", 0.1951, 0.8877, 0.7113], ["N", "4c", 0.1243, 0.5866, 0.2161], ["N", "4c", 0.1535, 0.0261, 0.4169], ["N", "4c", 0.1765, 0.3521, 0.958], ["O", "4c", 0.0386, 0.6616, 0.1844], ["O", "4c", 0.0938, 0.2954, 0.8605], ["O", "4c", 0.0919, 0.9415, 0.7615], ["O", "4c", 0.115, 0.1327, 0.3281], ["O", "4c", 0.1363, 0.0444, 0.5402], ["O", "4c", 0.1458, 0.4621, 0.2998], ["O", "4c", 0.1543, 0.7141, 0.6192], ["O", "4c", 0.1939, 0.2998, 0.0955], ["O", "4c", 0.1997, 0.6189, 0.1718], ["O", "4c", 0.2029, 0.9084, 0.4047], ["O", "4c", 0.2422, 0.4457, 0.9457]], "relaxed_in": "r²SCAN", "starting_structure": "a calculated one from the Materials Project"}, "ground_state": {"method": "r²SCAN", "program": "dft", "energy_above_hull_meV_per_atom": 0, "magnetic_order": "none"}, "notes_on_the_results": {"notes": ["Electrons, whose edge lies at the zone-boundary point k = (1, 0, −0.5): 14.1 mₑ along b, 18.6 at 11° from c and 59 at 11° from the normal to the bc plane, with a harmonic mean of 21.1. Their density-of-states mass, with all bands and valleys, is 12.0 mₑ. At the edge's own wavevector, the next band lies 0.15 eV higher. Among the states within 0.1 eV of the edge, that vertical distance falls to about 0.01 eV.", "Holes, whose edge lies at the zone-boundary point k = (1, 0, −0.5): 27.2 mₑ along b, 120 at 3° from c and 340 at 3° from the normal to the bc plane, with a harmonic mean of 62. Their density-of-states mass, with all bands and valleys, is 21.0 mₑ. At the edge's own wavevector, the next band lies 0.09 eV lower. Among the states within 0.1 eV of the edge, that vertical distance falls to zero."], "on_the_method": {"known_error": "We have no test on bands as narrow as its electrons' and holes', whose masses depend strongly on the functional, and whose real carriers often hop as small polarons."}}, "run_times": {"this_property": ["r²SCAN single point with band energies, 4 runs (32 atoms, 18 k-points): from 18 s (bands at 37 k-points) to 95 s (bands at 320 k-points) on 16 vCPUs (AMD EPYC), summing to 3.9 min.", "BoltzTraP2, band interpolation and Boltzmann transport (32 atoms, 10 bands, 77 irreducible k-points): 4 s on 4 vCPUs (Intel Xeon).", "Together these used 63 vCPU-minutes."]}}